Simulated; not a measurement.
{"formula": "CaLa2In3", "space_group": "P-3m1", "property": "plasma frequency and Fermi velocity", "method": {"name": "r²SCAN", "program": "The DFT code and BoltzTraP2 26.3.1", "known_error": "In our tests on 28 metals, its plasma frequencies missed the measured ones by 13% in the median and were mostly too high, most of all in the magnets Fe and FeSn, at 1.7 and 2.6 times the measured."}, "notes": ["BoltzTraP2 interpolated the bands from 449 irreducible k-points. The sums over the Fermi surface are at 300 K, without spin–orbit coupling. The plasma frequency is Drude's, unscreened. All electrons are taken to have one mean free path λ, which isn't calculated. Correlations that make electrons heavier are left out."], "structure": {"cell": {"a": 5.54, "c": 13.655}, "sites": [["Ca", "2d", "1/3", "2/3", 0.1673], ["La", "1a", 0, 0, 0], ["La", "1b", 0, 0, 0.5], ["La", "2d", "1/3", "2/3", 0.6752], ["In", "2c", 0, 0, 0.2485], ["In", "2d", "1/3", "2/3", 0.4172], ["In", "2d", "1/3", "2/3", 0.9189]], "relaxed_in": "r²SCAN", "starting_structure": "a calculated one from the Alexandria database"}, "values": {"plasma_frequency_eV": 3.11, "rms_fermi_velocity_1e5_m_per_s": 4.32, "resistivity_times_mean_free_path_1e-16_ohm_m2": 23.8, "lowest_plasma_frequency_eV": 3.09, "highest_plasma_frequency_eV": 3.12, "resistivity_times_mean_free_path_along_best_axis_1e-16_ohm_m2": 23.3, "resistivity_times_mean_free_path_along_worst_axis_1e-16_ohm_m2": 24.1}, "ground_state": {"method": "r²SCAN", "program": "dft", "energy_above_hull_meV_per_atom": 11, "magnetic_order": "none"}, "notes_on_the_results": {"notes": ["The plasma frequency is 3.12 eV in the ab plane and 3.09 along c, with a root mean square of 3.11. On their own k-mesh, these sums have 0.60 states per eV and atom at the Fermi level.", "The resistivity times λ is 24.1 × 10⁻¹⁶ Ω m² in the ab plane and 23.3 along c, with a harmonic mean of 23.8."]}, "run_times": {"this_property": ["r²SCAN single point with band energies, 7 runs (12 atoms, 144 k-points): from 9 s (bands at 31 k-points) to 43 s (bands at 320 k-points) on 16 vCPUs (AMD EPYC), summing to 3.5 min.", "BoltzTraP2, band interpolation and Boltzmann transport, 4 runs (12 atoms, 8 bands): from 3 s (31 irreducible k-points) to 6 s (449 irreducible k-points) on 4 vCPUs (AMD EPYC), summing to 18 s.", "Together these used 57 vCPU-minutes."]}}